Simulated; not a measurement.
{"material": "amorphous SiO₂/largely crystalline HfO₂ with an oxide layer of 50% B and 50% Ca, at 10.9×10¹⁴ cations/cm²", "family": "thinner and thicker dipole layers between amorphous silica and largely crystalline hafnia", "design": {"dopant": "B", "codopant": "Ca", "share": 50, "cations": 12}, "added_cations_1e14_per_cm2": {"B": 5.44, "Ca": 5.44}, "method": "Learned potentials made this structure. NEP89 quenched the two films, and PET-MAD relaxed them, and then, with every mass set to 25 u, melted the middle of the stack at 5000 K, held it at 3200 K for 4.5 ps, cooled it to 1400 K in 9 ps and then to 100 K, and relaxed it. r²SCAN at 500 eV (PAW, Γ point, dipole correction) then relaxed it for up to 12 steps, towards 0.12 eV/Å. Atoms tagged 0 stayed where the potentials put them, and those tagged 2 moved as one body. The undoped stacks' and crystalline oxides' values were calculated beforehand in the DFT code, with the same PAW files. A threshold shift is the vacuum step of a blank, which is the same stack with a layer of HfO₂, less this stack's. The blank's layer has as many cations as this one. What HSE06 adds to the blank is taken from a blank with eight. No cell was tested for whether bonds still join the silica to the hafnia.", "check_against_measurements": "At this dose the method failed its check. With La, Al and Y, mean shifts from the blank were 0.37 V off, where predicting no shift gives 0.29, though the three came out in the measured order. From the stack with no layer, which wasn't the check's zero, they were 0.20 V off. The measured values were interpolated or scaled from other doses, and the other elements and quantities are unchecked at this one. No measured shift was compared for B. No measured shift was compared for Ca.", "limits": "There is no silicon channel, gate metal or fixed charge, and the layer was put at the interface by hand. The potentials have no explicit long-range electrostatics. PET-MAD's energies favour large dipoles more than r²SCAN's do, so it probably exaggerates differences between layers. The slab's free faces can set its gap. The melt's height is fixed by an assumed volume for each oxide, which the added thickness mostly repeats.", "note": "This is one small glass. Its step scatters from glass to glass by 0.6 to 1.2 V, depending on the layer, so only the mean of many is a prediction. A state's shares are as the DFT code divides it among the atoms, and another division would give other shares.", "zero_of_the_shifts": "The blank only adds HfO₂ to HfO₂, which should shift nothing, yet its vacuum step lies 0.41 ± 0.05 V from that of the stack with no layer, for an unknown cause. So the zero of these shifts is unsure by about that much, and those from the blank were mostly more negative than the measured ones.", "threshold_shift_of_all_cells_V": {"mean": -0.853, "standard_error": 0.074, "cells": 128, "mean_from_the_stack_with_no_layer": -0.443}, "r2SCAN": {"vacuum_step_hafnia_less_silica_eV": -0.669, "slab_gap_eV": 4.207, "highest_filled_state_shares": {"O": 0.92, "Si": 0.0, "Hf": 0.01, "B": 0.02, "Ca": 0.05}, "lowest_empty_state_shares": {"O": 0.39, "Si": 0.0, "Hf": 0.61, "B": 0.0, "Ca": 0.0}, "threshold_shift_V": -0.789, "largest_force_left_eV_per_angstrom": 0.108, "dopants": {"B": {"effective_coordination_number": 2.97, "oxygen_bond_angstrom": 1.375, "share_of_its_oxygens_on_Si": 0.29, "share_of_its_oxygens_on_Hf": 0.59}, "Ca": {"effective_coordination_number": 4.83, "oxygen_bond_angstrom": 2.35, "share_of_its_oxygens_on_Si": 0.36, "share_of_its_oxygens_on_Hf": 0.72}}, "Si_O_Si_bridges": 43, "oxygens_on_one_Si": 11, "O_O_bonds": 0}, "structure_from_the_learned_potentials": {"cell_angstrom": [10.5, 10.5, 30.0], "elements": "O O O O O O O O O Si O O Si Si O Si Si Si O O O O O O O Si O O O O O Si O O O O O O O O O O Si Si Si O Si O O O Si O O O Si Si O O Si Si Si O Si O Si Si O O Si O Si Si O Hf O O O O O O O Hf Hf O O O Hf Hf O Hf O O O Hf Hf O Hf O O O Hf O O O O O O Hf O O O O Hf O O Hf O Hf Hf O O O O Hf O Hf O O O O O Hf O Hf Hf O Hf Hf O Hf O Hf O O B O O Ca O O O O O O B O O Ca B Ca O Ca O O B O B Ca O B Ca", "tags": "100100010010101110101101110110001101111000110010000000101110111110110000222121121221112121122211111112121211212221111122122112111222221221222122111111111111111111111111111", "positions_angstrom": [[3.887, 2.637, 13.108], [7.977, 2.748, 7.103], [0.426, 9.484, 7.685], [0.575, 0.976, 10.722], [2.584, 2.646, 5.975], [4.185, 0.449, 6.437], [9.515, 9.741, 5.499], [1.791, 5.881, 10.204], [2.039, 4.202, 8.002], [7.746, 1.691, 8.298], [2.273, 2.573, 10.402], [6.371, 1.012, 7.842], [3.238, 1.82, 9.315], [0.568, 9.525, 6.059], [9.952, 5.199, 11.626], [5.076, 4.354, 9.506], [2.069, 6.316, 11.751], [9.56, 9.828, 8.473], [6.402, 10.497, 10.594], [1.297, 8.131, 5.562], [8.37, 6.443, 10.229], [4.41, 2.927, 8.932], [8.597, 4.931, 5.862], [10.381, 9.842, 12.611], [7.511, 2.227, 9.811], [2.934, 2.477, 14.446], [0.085, 3.268, 6.474], [9.164, 7.532, 12.643], [5.994, 7.355, 12.887], [8.351, 9.051, 7.718], [9.152, 0.88, 8.303], [5.559, 10.349, 7.095], [5.637, 4.477, 13.696], [1.214, 7.604, 12.204], [2.138, 6.81, 7.737], [3.953, 0.52, 9.969], [9.571, 9.501, 10.062], [10.224, 6.194, 14.966], [1.568, 4.972, 12.617], [9.245, 4.48, 8.445], [2.243, 1.184, 8.128], [7.773, 6.522, 7.813], [0.042, 8.279, 13.116], [4.563, 7.924, 12.311], [9.147, 3.828, 6.937], [1.614, 5.299, 5.679], [6.447, 5.948, 13.782], [8.038, 7.598, 5.476], [1.598, 0.23, 5.726], [6.657, 4.666, 9.072], [1.607, 3.85, 6.483], [4.051, 5.562, 8.995], [10.165, 6.702, 6.842], [6.602, 9.758, 5.955], [7.12, 1.35, 11.118], [1.216, 6.734, 6.402], [1.306, 2.6, 14.172], [4.035, 8.986, 13.378], [5.062, 9.83, 9.9], [2.69, 1.112, 6.558], [8.707, 6.215, 11.786], [3.597, 6.61, 12.107], [9.874, 0.041, 11.258], [4.703, 8.556, 10.806], [5.212, 3.409, 12.545], [8.066, 5.465, 8.993], [4.978, 4.173, 11.126], [8.573, 0.913, 11.79], [8.619, 6.443, 6.44], [5.19, 9.317, 8.326], [2.451, 5.576, 8.75], [8.099, 9.102, 6.106], [5.547, 3.715, 22.707], [4.078, 7.216, 24.094], [2.782, 1.968, 24.469], [3.964, 5.518, 20.438], [5.224, 8.965, 24.52], [7.729, 0.442, 18.665], [6.999, 8.983, 20.911], [8.077, 3.717, 22.517], [7.142, 1.912, 20.786], [6.664, 5.465, 22.998], [1.413, 1.968, 22.994], [9.81, 3.214, 19.39], [1.454, 5.304, 20.819], [7.461, 7.077, 18.439], [1.414, 8.967, 22.992], [1.154, 4.537, 15.083], [10.475, 1.965, 24.521], [0.462, 7.391, 16.544], [4.499, 0.43, 18.592], [2.783, 8.97, 24.467], [2.781, 5.471, 24.468], [4.077, 0.215, 24.097], [8.305, 3.828, 20.401], [2.206, 6.357, 15.819], [2.839, 3.725, 20.424], [5.068, 5.246, 17.454], [4.617, 3.124, 19.515], [5.986, 2.103, 16.863], [4.059, 6.748, 16.522], [2.827, 7.217, 22.51], [4.072, 8.771, 16.4], [5.222, 5.464, 24.52], [1.447, 9.126, 17.083], [8.032, 5.468, 24.473], [9.314, 5.618, 20.154], [6.115, 1.616, 18.827], [0.297, 3.718, 22.708], [2.296, 8.923, 20.141], [0.298, 7.218, 22.707], [10.476, 8.967, 24.52], [9.328, 7.217, 24.1], [1.704, 0.824, 18.661], [7.834, 5.765, 14.868], [5.512, 4.984, 19.325], [9.384, 8.775, 19.913], [0.24, 4.826, 18.665], [4.076, 3.714, 24.098], [8.078, 0.217, 22.515], [2.103, 3.933, 18.647], [8.034, 1.969, 24.474], [8.079, 7.216, 22.515], [3.079, 9.514, 18.35], [1.666, 2.02, 20.786], [6.665, 1.967, 23.0], [6.827, 5.496, 20.83], [9.121, 8.284, 17.056], [7.063, 3.705, 18.792], [2.827, 0.217, 22.511], [5.549, 0.217, 22.707], [9.33, 0.215, 24.098], [0.299, 0.217, 22.703], [1.413, 5.468, 22.994], [2.494, 6.963, 20.036], [5.224, 1.966, 24.524], [6.665, 8.966, 22.997], [8.399, 10.486, 20.477], [5.551, 7.216, 22.706], [9.327, 3.716, 24.101], [8.033, 8.969, 24.472], [8.155, 7.307, 20.362], [2.825, 3.717, 22.513], [10.475, 5.467, 24.522], [0.429, 4.393, 12.022], [3.092, 3.792, 15.424], [10.278, 0.727, 20.059], [10.066, 10.189, 17.985], [3.207, 1.172, 15.335], [9.626, 4.203, 14.16], [0.494, 8.525, 14.639], [6.349, 2.236, 12.223], [1.166, 6.726, 18.477], [6.811, 0.305, 15.404], [1.088, 2.214, 10.951], [7.878, 2.43, 15.484], [3.771, 7.479, 18.532], [6.984, 4.251, 16.466], [6.904, 1.54, 15.87], [3.265, 2.38, 17.371], [0.333, 3.06, 11.717], [5.808, 9.006, 14.884], [7.488, 5.494, 12.489], [9.374, 6.031, 17.444], [8.581, 7.147, 17.644], [0.402, 4.101, 16.754], [1.051, 1.188, 19.836], [9.409, 2.05, 13.938], [5.528, 6.588, 15.137], [9.156, 5.389, 14.638], [2.523, 9.613, 14.91]]}, "structure_after_r2SCAN": {"cell_angstrom": [10.5, 10.5, 30.0], "elements": "O O O O O O O O O Si O O Si Si O Si Si Si O O O O O O O Si O O O O O Si O O O O O O O O O O Si Si Si O Si O O O Si O O O Si Si O O Si Si Si O Si O Si Si O O Si O Si Si O Hf O O O O O O O Hf Hf O O O Hf Hf O Hf O O O Hf Hf O Hf O O O Hf O O O O O O Hf O O O O Hf O O Hf O Hf Hf O O O O Hf O Hf O O O O O Hf O Hf Hf O Hf Hf O Hf O Hf O O B O O Ca O O O O O O B O O Ca B Ca O Ca O O B O B Ca O B Ca", "tags": "100100010010101110101101110110001101111000110010000000101110111110110000222121121221112121122211111112121211212221111122122112111222221221222122111111111111111111111111111", "positions_angstrom": [[3.99, 2.317, 12.953], [7.977, 2.748, 7.103], [0.426, 9.484, 7.685], [0.727, 0.774, 10.84], [2.584, 2.646, 5.975], [4.185, 0.449, 6.437], [9.515, 9.741, 5.499], [1.759, 5.855, 10.18], [2.039, 4.202, 8.002], [7.746, 1.691, 8.298], [2.3, 2.487, 10.41], [6.371, 1.012, 7.842], [3.271, 1.777, 9.313], [0.568, 9.525, 6.059], [9.993, 5.128, 11.529], [5.074, 4.325, 9.486], [2.055, 6.171, 11.744], [9.56, 9.828, 8.473], [6.474, 10.414, 10.548], [1.297, 8.131, 5.562], [8.359, 6.438, 10.231], [4.4, 2.909, 8.882], [8.597, 4.931, 5.862], [10.341, 9.641, 12.646], [7.531, 2.206, 9.813], [3.034, 2.032, 14.26], [0.085, 3.268, 6.474], [9.116, 7.346, 12.688], [6.038, 7.056, 12.799], [8.351, 9.051, 7.718], [9.152, 0.88, 8.303], [5.559, 10.349, 7.095], [5.658, 4.24, 13.653], [1.203, 7.428, 12.285], [2.138, 6.81, 7.737], [4.005, 0.485, 9.97], [9.623, 9.413, 10.033], [10.354, 5.785, 14.822], [1.58, 4.766, 12.533], [9.245, 4.48, 8.445], [2.243, 1.184, 8.128], [7.773, 6.522, 7.813], [-0.008, 8.076, 13.168], [4.64, 7.718, 12.263], [9.147, 3.828, 6.937], [1.614, 5.299, 5.679], [6.539, 5.663, 13.722], [8.038, 7.598, 5.476], [1.598, 0.23, 5.726], [6.657, 4.666, 9.072], [1.607, 3.85, 6.483], [4.051, 5.562, 8.995], [10.165, 6.702, 6.842], [6.602, 9.758, 5.955], [7.212, 1.251, 11.083], [1.216, 6.734, 6.402], [1.43, 2.192, 13.92], [4.158, 8.734, 13.387], [5.097, 9.772, 9.911], [2.69, 1.112, 6.558], [8.709, 6.069, 11.754], [3.596, 6.465, 12.037], [9.957, -0.12, 11.272], [4.764, 8.476, 10.806], [5.262, 3.208, 12.469], [8.066, 5.465, 8.993], [5.003, 4.038, 11.091], [8.665, 0.795, 11.722], [8.619, 6.443, 6.44], [5.19, 9.317, 8.326], [2.451, 5.576, 8.75], [8.099, 9.102, 6.106], [5.654, 2.978, 22.522], [4.185, 6.478, 23.909], [2.889, 1.231, 24.284], [4.06, 4.827, 20.251], [5.331, 8.228, 24.334], [7.808, -0.272, 18.47], [7.087, 8.248, 20.723], [8.184, 2.979, 22.332], [7.242, 1.2, 20.585], [6.771, 4.728, 22.812], [1.52, 1.231, 22.809], [9.858, 2.526, 19.102], [1.566, 4.588, 20.633], [7.514, 6.376, 18.293], [1.522, 8.23, 22.807], [1.306, 4.123, 14.883], [10.583, 1.228, 24.336], [0.559, 6.825, 16.498], [4.601, -0.162, 18.453], [2.89, 8.232, 24.282], [2.888, 4.734, 24.283], [4.185, -0.522, 23.912], [8.408, 3.122, 20.214], [2.344, 5.92, 15.656], [2.944, 3.027, 20.239], [5.188, 4.683, 17.254], [4.711, 2.489, 19.272], [6.2, 1.451, 16.666], [4.189, 6.267, 16.43], [2.935, 6.48, 22.324], [4.144, 8.303, 16.375], [5.33, 4.727, 24.334], [1.533, 8.518, 17.043], [8.139, 4.731, 24.288], [9.428, 4.901, 19.998], [6.243, 0.975, 18.64], [0.404, 2.98, 22.522], [2.371, 8.24, 20.082], [0.406, 6.48, 22.521], [10.583, 8.23, 24.334], [9.436, 6.479, 23.914], [1.789, 0.159, 18.514], [7.964, 5.338, 14.757], [5.61, 4.352, 19.131], [9.491, 8.056, 19.782], [0.338, 4.15, 18.483], [4.184, 2.977, 23.912], [8.185, -0.521, 22.33], [2.167, 3.198, 18.475], [8.141, 1.231, 24.289], [8.186, 6.478, 22.33], [3.151, 8.925, 18.307], [1.738, 1.33, 20.619], [6.772, 1.23, 22.814], [6.93, 4.779, 20.657], [9.191, 7.652, 16.992], [7.148, 3.055, 18.627], [2.934, -0.52, 22.326], [5.657, -0.52, 22.522], [9.437, -0.522, 23.913], [0.406, -0.521, 22.518], [1.52, 4.731, 22.808], [2.6, 6.291, 19.918], [5.331, 1.228, 24.339], [6.773, 8.229, 22.812], [8.477, 9.75, 20.29], [5.659, 6.478, 22.521], [9.435, 2.979, 23.916], [8.14, 8.232, 24.287], [8.267, 6.59, 20.211], [2.932, 2.98, 22.328], [10.582, 4.73, 24.337], [0.397, 4.241, 11.943], [3.194, 3.307, 15.284], [10.337, 0.054, 19.873], [10.088, 9.67, 17.724], [3.295, 0.701, 15.114], [9.752, 3.828, 13.931], [0.423, 8.256, 14.695], [6.459, 2.105, 12.207], [1.272, 6.047, 18.341], [7.28, -0.128, 15.122], [1.13, 2.075, 10.951], [8.219, 2.004, 15.562], [3.869, 6.869, 18.425], [7.231, 3.799, 16.386], [7.243, 1.051, 15.749], [3.439, 1.829, 17.17], [0.271, 2.937, 11.564], [5.9, 8.716, 14.914], [7.538, 5.225, 12.401], [9.428, 5.374, 17.29], [8.644, 6.491, 17.508], [0.548, 3.598, 16.518], [1.115, 0.513, 19.674], [9.566, 1.632, 13.884], [5.72, 6.325, 15.092], [9.283, 4.985, 14.485], [2.574, 9.112, 14.885]]}, "run_times": ["melt and quench of 2 cells with the learned potential PET-MAD, 64 runs (171 atoms): 2,069 to 6,524 s each on 4 vCPUs (AMD EPYC, Intel Xeon).", "r²SCAN relaxation, 128 runs (171 atoms): 123 to 849 s each on 16 vCPUs (AMD EPYC, Intel Xeon).", "HSE06 single point, 4 runs (171 atoms): 473 to 707 s each on 16 vCPUs (AMD EPYC)."]}